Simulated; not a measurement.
{"material": "amorphous Nb₃₅Si₇Te₅₈ oxide", "nominal_atomic_percent": {"Nb": 11.02, "O": 68.5, "Si": 2.2, "Te": 18.27}, "how_its_cells_were_made": "The learned potential PET-MAD-S 1.6 cooled 6 melts of about 100 atoms (starting temperature 3200 to 3800 K) at 69 to 84 K/ps, with its pressure corrected to DFT's, to 45% of their starting temperature, and then to 300 K in a few ps. VASP, in r²SCAN+rVV10 without spin, then relaxed each glass's atoms and volume at 0 K. Springs kept the hot anions from pairing. So fast a quench leaves more disorder than a real glass has, and the composition may really crystallise or unmix.", "cell": "Number 1 of 6. One cell's values scatter about the glass's.", "atoms_in_the_cell": {"Nb": 12, "O": 70, "Si": 2, "Te": 18}, "structure": {"method": "A learned potential's quench, last relaxed in r²SCAN+rVV10 by our DFT code.", "cubic_cell_side_angstrom": 11.576, "positions_angstrom": {"Nb": [[3.32, 11.08, 6.48], [0.93, 11.2, 9.21], [4.57, 1.28, 3.66], [4.06, 7.57, 5.95], [11.45, 5.42, 2.2], [5.95, 7.72, 11.3], [1.94, 6.04, 8.49], [10.8, 6.1, 5.75], [10.95, 2.59, 4.59], [11.14, 4.17, 10.34], [8.42, 7.29, 1.42], [1.52, 8.01, 3.28]], "O": [[0.47, 6.07, 7.2], [11.46, 0.76, 3.9], [4.69, 6.75, 1.01], [5.48, 6.76, 9.73], [0.67, 1.33, 1.43], [4.4, 8.95, 11.18], [7.53, 2.85, 1.17], [4.38, 3.1, 4.45], [2.97, 1.25, 7.43], [9.02, 8.53, 2.79], [9.49, 0.93, 1.72], [11.49, 3.71, 3.1], [3.69, 5.26, 8.8], [2.73, 4.05, 6.58], [7.92, 0.84, 10.93], [4.97, 8.3, 4.29], [9.15, 5.89, 4.67], [10.64, 3.04, 8.77], [7.08, 8.7, 0.93], [6.19, 4.45, 8.43], [2.1, 10.91, 5.22], [6.99, 4.24, 4.07], [9.97, 5.53, 9.96], [7.94, 7.27, 9.11], [5.36, 6.66, 7.14], [5.85, 1.76, 9.26], [4.3, 9.4, 6.52], [0.2, 7.6, 1.69], [2.38, 7.77, 4.88], [7.28, 6.32, 0.23], [4.5, 11.06, 2.91], [2.15, 10.24, 7.94], [10.83, 8.16, 5.87], [2.12, 6.13, 2.38], [7.23, 11.09, 8.46], [8.06, 2.61, 8.02], [9.71, 5.79, 1.83], [9.26, 10.32, 4.72], [10.96, 4.21, 5.63], [2.79, 8.9, 2.41], [4.59, 0.51, 5.39], [1.08, 2.24, 5.57], [1.67, 7.25, 9.75], [0.19, 6.32, 4.0], [1.18, 4.48, 9.49], [6.9, 10.04, 3.44], [0.26, 9.47, 3.78], [6.68, 9.25, 10.02], [9.14, 9.17, 7.98], [9.67, 8.09, 0.07], [5.04, 2.06, 1.82], [11.35, 10.31, 1.09], [9.9, 1.78, 6.22], [4.52, 10.85, 8.92], [9.11, 2.59, 3.96], [4.12, 5.77, 4.95], [9.42, 6.28, 7.2], [0.87, 1.11, 10.38], [0.45, 4.98, 0.47], [2.83, 7.29, 7.3], [11.08, 10.27, 9.69], [10.5, 2.79, 11.51], [7.78, 8.19, 5.14], [5.51, 3.74, 11.06], [2.21, 10.27, 10.5], [2.63, 1.47, 3.3], [3.63, 4.2, 1.36], [6.61, 1.5, 3.84], [7.17, 6.63, 2.88], [0.33, 0.78, 7.72]], "Si": [[5.19, 5.76, 8.5], [8.22, 9.25, 4.0]], "Te": [[7.51, 2.7, 4.96], [1.33, 0.17, 2.83], [5.71, 3.79, 1.37], [7.32, 6.28, 4.72], [9.78, 7.29, 8.74], [10.88, 0.9, 0.15], [7.26, 9.03, 8.19], [7.0, 3.25, 9.67], [11.47, 8.73, 0.15], [11.0, 9.94, 5.41], [7.69, 0.98, 1.26], [5.2, 9.31, 2.74], [9.66, 1.56, 8.06], [3.04, 5.84, 0.71], [3.46, 9.29, 9.5], [2.98, 4.32, 4.73], [1.54, 2.46, 7.38], [6.12, 11.5, 9.96]]}}, "density": {"method": "The volume that VASP's r²SCAN+rVV10 gave after the learned potential's quench.", "known_error": "It was 4% from the measured density (root mean square) in 45 oxide glasses and dense films.", "g_per_cm3": 4.91}, "thermal_conductivity": {"method": "Calculated by the harmonic theory of Allen and Feldman, in r²SCAN+rVV10 without spin, by our plane-wave PAW DFT code. That relaxed the cell's atoms again at its volume, to 0.003 eV/Å, and found its force constants by perturbation theory, at 500 eV and Γ. They were interpolated to 4×4×4 wavevectors, with the long-ranged forces of the Born charges. A mode's diffusivity sums its couplings to the others by the heat flux, and we gave that sum's delta function a Gaussian's standard deviation of 1 meV, which is four spacings of the lower half of the modes. The modes have Bose–Einstein statistics, and the structure is frozen at every temperature. Anharmonicity, the long free paths of sound waves, any electrons' heat and a film's interfaces are left out.", "known_error": "It usually reads low, and it failed its check on films. For about 55 bulk oxide glasses at room temperature, it gave a median 0.8 of the measured value, and 0.65 to 1.1 for eight in ten. About a quarter of those were measured as diffusivities, which we multiplied by our own heat capacities. For 19 oxide and nitride films the median was 0.8 too, but that range was 0.5 to 1.6, and it predicted the changes between one laboratory's films no better than assuming none. In–Zn and In–Ga–Zn oxides read 0.45 to 0.75, and no oxide of Hf or Zr could be checked. Other temperatures are nearly unchecked, and the cold values can be much lower still, as Si₃N₄'s was at 100 K.", "at_300_k_w_per_m_k": 0.572, "along_x_y_and_z_at_300_k_w_per_m_k": [0.598, 0.556, 0.563], "by_temperature_w_per_m_k": {"100 K": 0.313, "150 K": 0.414, "200 K": 0.485, "250 K": 0.535, "300 K": 0.572, "400 K": 0.62, "500 K": 0.647, "600 K": 0.664}}, "dielectric_response": {"method": "Perturbation theory in r²SCAN+rVV10 by our DFT code, on a shifted 2×2×2 mesh, with the ions' part from the harmonic modes at Γ. One soft mode can dominate that part in a cell.", "known_error": "These weren't themselves checked against measurements. In 356 oxide cells both constants were a median 2% above those of a method in VASP, whose static constant erred by about 25% against measured oxides. That one was 1.6 to 1.8 times too high for five of nine films with much La or Zr, and only 0.4 to 0.6 of the four highest measured constants, those of Nb₂O₅, SrTa₂O₆, LaLuO₃ and a bismuth borate.", "electronic_dielectric_constant": 4.4, "static_dielectric_constant": 23.5, "mean_born_charges_e": {"Nb": 6.59, "O": -2.35, "Si": 4.02, "Te": 4.31}}, "run_times": ["r²SCAN+rVV10 relaxation, perturbation theory with a field and Allen–Feldman sums in our DFT code (102 atoms): 642 s on 16 vCPUs (AMD EPYC)."]}